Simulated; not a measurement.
{"formula": "In4Sn3O12", "space_group": "P1", "property": "electronic permittivity and Born charges", "method": {"name": "HSE06 perturbation theory, with the ions held, on the structure from r²SCAN", "program": "dft", "known_error": "In our tests of HSE06 on 19 crystals without moments, the electronic permittivity was typically 2% from the measured one, and at worst 35% too low."}, "notes": ["The indices and the reflectance, at normal incidence, hold well below the gap and above the vibrations, and the polarisability is by Clausius and Mossotti's relation. A single permittivity is a mean over directions, and the single index and the reflectance follow from the mean electronic permittivity. The principal indices are listed lowest first, and the birefringence is their spread.", "Tensors have x along a and y in the plane of a and b, and a Born tensor is that of the atom at its site's listed position, with a row for each direction of the field. An element's sites are numbered in the structure's order.", "The structure's stability wasn't tested in HSE06.", "The values leave out spin–orbit coupling.", "The remaining notes are on the crystal's structure and ground state.", "The gap of an oxide of Zn, Cd, In or tetravalent Sn in r²SCAN is often half the real one."], "caution": "Some of these results are doubtful; see the notes after them.", "structure": {"cell": {"a": 6.214, "b": 6.28, "c": 12.418, "alpha": 99.69, "beta": 99.26, "gamma": 99.4}, "sites": [["In", "1a", 0, 0, 0], ["In", "1a", 0.0014, 0.0001, 0.5053], ["In", "1a", 0.0874, 0.2599, 0.2806], ["In", "1a", 0.2528, 0.5538, 0.0445], ["In", "1a", 0.5366, 0.1795, 0.6495], ["In", "1a", 0.7051, 0.4706, 0.9129], ["In", "1a", 0.7098, 0.4728, 0.4164], ["In", "1a", 0.79, 0.7312, 0.6952], ["Sn", "1a", 0.0821, 0.2639, 0.7804], ["Sn", "1a", 0.2546, 0.5438, 0.5466], ["Sn", "1a", 0.3961, 0.8681, 0.8461], ["Sn", "1a", 0.3989, 0.8659, 0.3477], ["Sn", "1a", 0.5314, 0.1893, 0.147], ["Sn", "1a", 0.7909, 0.7311, 0.1917], ["O", "1a", 0.0806, 0.9118, 0.2917], ["O", "1a", 0.0861, 0.9382, 0.8072], ["O", "1a", 0.2168, 0.2991, 0.6443], ["O", "1a", 0.2191, 0.2773, 0.1373], ["O", "1a", 0.2939, 0.5526, 0.8727], ["O", "1a", 0.2999, 0.5591, 0.3832], ["O", "1a", 0.3417, 0.9788, 0.5006], ["O", "1a", 0.3511, 0.9564, 0.01], ["O", "1a", 0.4379, 0.7722, 0.684], ["O", "1a", 0.4612, 0.7522, 0.1928], ["O", "1a", 0.4808, 0.1815, 0.8179], ["O", "1a", 0.4924, 0.1754, 0.3099], ["O", "1a", 0.5633, 0.452, 0.5561], ["O", "1a", 0.5738, 0.4406, 0.0571], ["O", "1a", 0.7076, 0.8056, 0.8861], ["O", "1a", 0.7156, 0.8106, 0.3901], ["O", "1a", 0.7977, 0.0399, 0.1412], ["O", "1a", 0.808, 0.4504, 0.2523], ["O", "1a", 0.8265, 0.0466, 0.6458], ["O", "1a", 0.8275, 0.4453, 0.7567], ["O", "1a", 0.9671, 0.6919, 0.0608], ["O", "1a", 0.9795, 0.2852, 0.9337], ["O", "1a", 0.9858, 0.6834, 0.5573], ["O", "1a", 0.9874, 0.2875, 0.4392]], "relaxed_in": "r²SCAN", "starting_structure": "a calculated one from the Materials Project"}, "values": {"electronic_permittivity": 4.15, "refractive_index": 2.04, "principal_refractive_indices": [2.035, 2.037, 2.039], "birefringence": 0.004, "reflectance_below_the_gap": 0.117, "electronic_polarisability_Å3_per_formula_unit": 28.3, "electronic_permittivity_tensor": [[4.15, 0, 0], [0, 4.14, 0], [0, 0, 4.16]], "born_charges_e": [{"site": "In1", "mean": 3.47, "tensor": [[3.42, 0.35, 0], [0.28, 3.43, -0.1], [0.02, -0.08, 3.57]]}, {"site": "In2", "mean": 3.41, "tensor": [[3.26, 0.17, 0.02], [0.19, 3.54, 0], [-0.09, 0.06, 3.42]]}, {"site": "In3", "mean": 3.45, "tensor": [[3.5, -0.04, -0.03], [-0.08, 3.38, 0.28], [-0.06, 0.26, 3.47]]}, {"site": "In4", "mean": 3.46, "tensor": [[3.42, -0.11, 0.28], [-0.07, 3.48, -0.04], [0.29, 0.05, 3.48]]}, {"site": "In5", "mean": 3.43, "tensor": [[3.44, -0.1, 0.25], [-0.03, 3.44, -0.08], [0.27, 0.02, 3.41]]}, {"site": "In6", "mean": 3.43, "tensor": [[3.46, -0.11, -0.05], [0.03, 3.32, 0.18], [-0.09, 0.17, 3.52]]}, {"site": "In7", "mean": 3.44, "tensor": [[3.53, -0.07, 0.03], [0, 3.27, 0.16], [-0.04, 0.19, 3.53]]}, {"site": "In8", "mean": 3.49, "tensor": [[3.47, 0.22, -0.03], [0.22, 3.51, 0.04], [-0.04, 0.07, 3.48]]}, {"site": "Sn1", "mean": 4.32, "tensor": [[4.39, -0.19, 0.09], [-0.01, 4.24, 0.22], [-0.02, 0.19, 4.33]]}, {"site": "Sn2", "mean": 4.23, "tensor": [[4.16, 0, 0.23], [0.02, 4.2, -0.11], [0.32, -0.01, 4.33]]}, {"site": "Sn3", "mean": 4.2, "tensor": [[4.1, -0.11, -0.32], [-0.45, 4.3, -0.14], [-0.27, -0.34, 4.19]]}, {"site": "Sn4", "mean": 4.21, "tensor": [[4.41, -0.16, -0.43], [-0.29, 4.19, -0.24], [-0.19, -0.54, 4.02]]}, {"site": "Sn5", "mean": 4.2, "tensor": [[4.15, -0.08, 0.28], [0, 4.29, -0.03], [0.36, 0.07, 4.15]]}, {"site": "Sn6", "mean": 4.3, "tensor": [[4.17, 0.28, -0.06], [0.33, 4.42, 0.02], [-0.2, 0.07, 4.3]]}, {"site": "O1", "mean": -2.22, "tensor": [[-2.54, -0.02, -0.47], [-0.05, -2.12, -0.12], [-0.5, -0.07, -1.99]]}, {"site": "O2", "mean": -2.21, "tensor": [[-2.38, 0.13, -0.26], [0.09, -2.25, -0.01], [-0.27, 0.08, -1.99]]}, {"site": "O3", "mean": -2.25, "tensor": [[-2.08, -0.16, 0.26], [-0.11, -2.23, 0.37], [0.28, 0.34, -2.43]]}, {"site": "O4", "mean": -2.18, "tensor": [[-2.27, -0.09, 0.1], [-0.04, -2.03, 0.2], [0.11, 0.09, -2.23]]}, {"site": "O5", "mean": -2.23, "tensor": [[-1.88, -0.35, -0.02], [-0.31, -2.67, -0.06], [-0.05, -0.14, -2.15]]}, {"site": "O6", "mean": -2.2, "tensor": [[-1.87, -0.28, 0.13], [-0.28, -2.49, 0.14], [0.06, 0.05, -2.23]]}, {"site": "O7", "mean": -2.17, "tensor": [[-2.14, 0, 0.09], [0.06, -1.85, -0.3], [0.16, -0.25, -2.52]]}, {"site": "O8", "mean": -2.23, "tensor": [[-2.07, -0.07, -0.03], [-0.01, -1.95, -0.37], [0.05, -0.34, -2.66]]}, {"site": "O9", "mean": -2.21, "tensor": [[-2.07, -0.06, -0.03], [-0.02, -1.92, -0.4], [0.02, -0.34, -2.64]]}, {"site": "O10", "mean": -2.16, "tensor": [[-2.25, 0.01, 0.08], [0.08, -1.8, -0.28], [0.11, -0.23, -2.42]]}, {"site": "O11", "mean": -2.2, "tensor": [[-2.04, -0.25, 0.03], [-0.17, -2.51, 0.04], [-0.01, -0.04, -2.06]]}, {"site": "O12", "mean": -2.22, "tensor": [[-1.9, -0.25, 0.12], [-0.27, -2.52, 0.13], [0.04, 0.07, -2.25]]}, {"site": "O13", "mean": -2.19, "tensor": [[-2.32, -0.08, 0.09], [-0.03, -2.04, 0.23], [0.14, 0.12, -2.22]]}, {"site": "O14", "mean": -2.22, "tensor": [[-2.04, -0.21, 0.09], [-0.14, -2.31, 0.21], [0.11, 0.19, -2.33]]}, {"site": "O15", "mean": -2.21, "tensor": [[-2.43, 0.1, -0.27], [0.04, -2.12, -0.04], [-0.31, 0.05, -2.08]]}, {"site": "O16", "mean": -2.21, "tensor": [[-2.42, 0.07, -0.27], [0.02, -2.06, -0.04], [-0.29, 0.04, -2.15]]}, {"site": "O17", "mean": -2.24, "tensor": [[-2.46, 0.28, 0.04], [0.24, -2.31, -0.01], [0.09, 0.04, -1.94]]}, {"site": "O18", "mean": -2.23, "tensor": [[-2.02, 0.14, -0.14], [0.05, -2.53, 0.1], [-0.19, 0.11, -2.14]]}, {"site": "O19", "mean": -2.22, "tensor": [[-2.37, 0.08, 0.03], [0.02, -2.14, -0.18], [0.08, -0.12, -2.14]]}, {"site": "O20", "mean": -2.21, "tensor": [[-2.26, 0.33, -0.07], [0.26, -2.36, 0.13], [-0.12, 0.13, -2.02]]}, {"site": "O21", "mean": -2.23, "tensor": [[-2.43, 0.11, 0.26], [0.07, -2.05, -0.06], [0.33, -0.01, -2.21]]}, {"site": "O22", "mean": -2.19, "tensor": [[-2.07, 0.2, 0.01], [0.09, -2.29, 0.15], [-0.02, 0.09, -2.22]]}, {"site": "O23", "mean": -2.2, "tensor": [[-2.49, 0.22, 0.07], [0.22, -2.1, -0.08], [0.12, -0.03, -2.0]]}, {"site": "O24", "mean": -2.21, "tensor": [[-2.06, 0.11, -0.12], [0.06, -2.37, 0.05], [-0.18, 0.02, -2.19]]}]}, "ground_state": {"method": "r²SCAN", "program": "dft", "energy_above_hull_meV_per_atom": 39, "magnetic_order": "none"}, "notes_on_the_results": {"notes": ["Those differ slightly, which adds to the error of any difference between the runs, and can by itself fail a check.", "The field's k-mesh was a little too coarse. So HSE06's response is corrected by two thirds of the change that r²SCAN shows from that mesh to a converged one, since HSE06's electronic permittivity changed by about that share in our tests. Uncorrected, the mean electronic permittivity is 4.11."]}, "run_times": {"this_property": ["HSE06 single point (38 atoms, 12 k-points): 42 s on 16 vCPUs (AMD EPYC).", "HSE06 DFPT permittivity and Born charges with their ground state (38 atoms, 12 k-points): 19 min on 32 vCPUs (AMD EPYC).", "r²SCAN DFPT permittivity and Born charges with their ground state (38 atoms, 12 k-points): 3.4 min on 16 vCPUs (AMD EPYC).", "r²SCAN DFPT permittivity and Born charges with their ground state (38 atoms, 40 k-points, further k-points of its own for the field's response): 11 min on 16 vCPUs (AMD EPYC).", "Together these used 14 vCPU-hours."]}}